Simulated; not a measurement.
{"formula": "Al5C3N", "space_group": "P6_3/mmc", "property": "point defect", "of": {"defect": "O on N's site"}, "method": {"name": "DD-RSH-CAM supercell at one k-point, with the atoms held where r²SCAN left them after a search in PBEsol, and corrected for its size", "program": "VASP 6.6.1, with our DFT code for the band gap and the permittivities, and pydefect 0.10.1 for the correction", "known_error": "Seventeen donors' levels were 0.19 eV from measured ones on average, but the six deeper than 0.1 eV were 0.4 off and the worst 1.7."}, "notes": ["Charges from +1 to −1 were calculated, in a supercell of 126 atoms whose images lie 8.8 Å apart. There, at one mean-value k-point, away from Γ, VASP relaxed nine defect structures with PBEsol, and then, with r²SCAN, the best at each charge that the defect held. A relaxation stops, often at its first step in the second functional, once it is predicted to gain under 4 meV more in the first or 8 meV in the second, and that gain is counted. One that runs out of steps may have up to 50 meV left. The size correction (after Kumagai and Oba) uses a static permittivity of 14 to 25 by axis.", "Only the nearest neighbours are listed, so longer bonds may be left out.", "A shallow level's depth isn't the hybrid's own, since the model takes its mass and permittivity from the study in r²SCAN.", "The exact exchange is cut off at 6.9 Å, the radius of a sphere of the supercell's volume, but the nearest images lie only 8.8 Å apart. So electrons partly exchange with their own copies, which lowers the valence band, and can put a level in DD-RSH-CAM too high in the gap by some tenths of an eV.", "The remaining notes are on the crystal's structure and ground state.", "A measured crystal that otherwise matches it is reported with a distortion to a lower symmetry, which the calculated one lacks.", "The gap in r²SCAN is typically 20 to 30% too narrow, by our tests."], "caution": "Some of these results are doubtful; see the notes after them.", "values": {"host_band_gap_eV": 2.57, "stable_charges": [1, 0], "transition_levels": [{"charges": "+1/0", "above_valence_band_eV": 2.55, "below_conduction_band_eV": 0.02, "kind": "shallow donor"}]}, "structure": {"cell": {"a": 3.328, "c": 20.806}, "sites": [["Al", "2c", "1/3", "2/3", 0.25], ["Al", "4e", 0, 0, 0.1541], ["Al", "4f", "1/3", "2/3", 0.0479], ["C", "2a", 0, 0, 0], ["C", "4f", "1/3", "2/3", 0.14], ["N", "2b", 0, 0, 0.25]], "relaxed_in": "r²SCAN", "starting_structure": "a measured one from the Crystallography Open Database"}, "ground_state": {"method": "r²SCAN", "program": "our DFT code", "energy_above_hull_meV_per_atom": 47, "magnetic_order": "none"}, "notes_on_the_results": {"notes": ["VASP then ran DD-RSH-CAM on two of the defect's structures and on the perfect cell, with the atoms held. Those are the states that were stable in r²SCAN or might become so, and the hybrid hasn't tested any other charge. The valence-band top is the perfect cell's highest level, moved by r²SCAN's step from its k-point to the true top, and the gap of 2.6 eV is DD-RSH-CAM's by our DFT code. DD-RSH-CAM's share of exact exchange falls from 100% at short range to 15% at long range, which is the inverse of the crystal's electronic permittivity, and is half way between at 0.4 Å.", "As the Fermi level rises through the gap, the defect's charge goes from +1 to 0. (+1/0) is shallow: no deeper state of its electron was found, and a hydrogen-like model with a calculated band mass of 0.36 free-electron masses binds it by roughly 0.017 eV. No negative state was found to be stable in the gap.", "Counting from the valence-band top, the study from r²SCAN's energies, in HSE06's gap of 2.3 eV, has (+1/0) shallow, about 0.017 eV from the conduction-band bottom by a hydrogen-like model.", "At a charge of +1, it has 5 Al at 1.96 to 2.12 Å, where N had 5 Al at 1.92 to 2.00 Å.", "In DD-RSH-CAM some of the charge is in a band at a charge of 0, so that state is left out.", "At a charge of −1 the extra electrons spread widely from each of the search's usual starting structures that settled in PBEsol, whose conduction band lies too low. So four distorted starting structures were relaxed again at a k-point where that band lies 0.92 eV higher. The lowest structure that kept those electrons localised was relaxed in r²SCAN at the usual k-point, and kept them there too.", "These further numbers aren't settled. A state at a charge of 0 isn't counted, since some of the charge is in a band. If it is counted, then by DD-RSH-CAM's own states, at +1 and 0, (+1/0) lies 0.28 eV inside the conduction band. The energy of so spread an electron depends on the cell. At its one k-point, the perfect crystal's lowest empty level lies 0.71 eV above the conduction-band bottom, and the electron gains up to 0.25 eV by exchange with itself.", "The remaining notes are on the crystal's structure and ground state.", "The crystal's relaxation began in space group P6_3mc with 18 atoms in the primitive cell, and ended within 0.03 Å of the higher symmetry of space group P6_3/mmc."]}, "run_times": {"this_property": ["Our DFT code, r²SCAN DFPT permittivity and Born charges with their ground state (18 atoms, 128 k-points, further k-points of its own for the field's response): 12 s on 16 vCPUs (AMD EPYC).", "Our DFT code, RPA@r²SCAN dielectric matrix at one q-point with its ground state (18 atoms, 9 k-points, 832 empty bands, 150 eV screening cutoff): 14 s on 16 vCPUs (AMD EPYC).", "Our DFT code, DD-RSH-CAM single point (18 atoms, 98 k-points): 24 s on 16 vCPUs (AMD EPYC).", "Our DFT code, DD-RSH-CAM's screened stand-in single point with band energies (18 atoms, 98 k-points, bands at 1 k-point): 37 s on 16 vCPUs (AMD EPYC).", "Our DFT code, r²SCAN single point (18 atoms, 98 k-points): 6 s on 4 vCPUs (AMD EPYC).", "Our DFT code, HSE06 single point with band energies (18 atoms, 98 k-points, bands at 1 k-point): 44 s on 16 vCPUs (AMD EPYC).", "Our DFT code, r²SCAN single point with band energies (18 atoms, 162 k-points, bands at 4 k-points): 10 s on 4 vCPUs (AMD EPYC).", "Our DFT code, r²SCAN DFPT Γ-point phonons, permittivity and Born charges with their ground state (18 atoms, 128 k-points, further k-points of its own for the field's response): 25 s on 16 vCPUs (AMD EPYC).", "pydefect, finite-size charge corrections, 10 runs: 2 to 3 s each on 4 vCPUs, summing to 21 s.", "Its runs, timed or not, include those on the perfect crystal, and the semilocal search for the defect's structures."]}}